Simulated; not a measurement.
{"formula": "In(OH)3", "space_group": "R-3", "property": "relaxed structure and ground state", "method": {"name": "MS2", "program": "VASP 6.6.1", "in_general": "The crystal is relaxed with density functional theory in VASP, a plane-wave PAW code, using MS2, a meta-GGA functional, with spin. DFT starts from a learned potential's guess (PET-MAD or PET-OMat) where that lies near the starting structure, and from the starting structure too where the guess goes far. A few collinear magnetic orders are tried wherever a moment survives, and the relaxation keeps the starting symmetry unless such an order lowers it. All this is at 0 K, for perfectly ordered crystals, without zero-point energy, spin–orbit coupling, a Hubbard U or long-range dispersion forces. VASP gives the energies, forces and stresses, and our own optimiser moves the atoms and the cell, with the stress corrected for the finite cutoff. In our tests, runs on one structure settled in states up to 0.17 eV per atom apart, and volumes were up to 8% too small.", "caveats": ["The real crystal is cubic, with each H in one of two places at random. This is an ordered model of it."]}, "structure": {"cell": {"a": 11.368, "c": 6.892}, "sites": [["In", "3a", 0, 0, 0], ["In", "9e", 0.5, 0, 0], ["O", "18f", 0.0089, 0.1634, 0.1745], ["O", "18f", 0.0517, 0.2722, 0.6011], ["H", "18f", 0.0219, 0.5992, 0.6539], ["H", "18f", 0.0703, 0.8805, 0.7388]], "relaxed_in": "MS2", "starting_structure": "a calculated one from the Materials Project", "before_relaxation": {"space_group": "R-3", "cell": {"a": 11.299, "c": 6.842}, "sites": [["In", "3a", 0, 0, 0], ["In", "9e", 0.5, 0, 0], ["O", "18f", 0.0059, 0.1628, 0.1761], ["O", "18f", 0.0541, 0.2744, 0.6059], ["H", "18f", 0.0256, 0.6002, 0.6485], ["H", "18f", 0.0758, 0.8808, 0.7379]]}}, "values": {"volume_Å3_per_atom": 9.18, "density_g_per_cm3": 4.28, "formation_energy_eV_per_atom": -1.22, "band_gap_eV": 3.02, "least_direct_gap_eV": 3.13, "magnetic_order": "none"}, "notes_on_the_results": {"notes": ["Relaxed In(OH)₃: space group R-3, 28 atoms in the primitive cell, 9.18 Å³ per atom, 4.28 g/cm³", "Neighbours: In1 has 6 O at 2.17 Å [InO₆ octahedron]. In2 has 6 O (2 at 2.16, 2 at 2.17 and 2 at 2.20 Å) [InO₆ octahedron, angles 87 to 93°]. O1 has 1 H at 0.98 Å and 2 In at 2.16 and 2.17 Å (In–O–In 135°). O2 has 1 H at 0.98 Å and 2 In at 2.17 and 2.20 Å (In–O–In 133°). H1 has 1 O at 0.98 Å, and faces 1 O at 1.90 Å (O–H···O 176°). H2 has 1 O at 0.98 Å, and faces 1 O at 1.76 Å (O–H···O 173°).", "Formation energy: −1.220 eV per atom, from tetragonal In (space group I4/mmm), O₂ molecules and H₂ molecules.", "Magnetism: no moments survive from a start with parallel spins.", "Band gap (MS2): 3.02 eV, indirect, from the zone-boundary point k = (0, 1, 0.5) to Γ. The least direct gap is 3.13 eV, at Γ. Here k is in the reciprocal axes of the conventional cell."]}, "run_times": {"this_calculation": ["The learned potential PET-MAD, first guess at the structure, which DFT may not use (28 atoms): 15 s on 4 vCPUs (AMD EPYC).", "VASP, MS2 single point (28 atoms, 3×3×3 k-mesh, spin-polarised, light settings): 6.2 min on 4 vCPUs (AMD EPYC).", "VASP, MS2 single point (28 atoms, 5×5×5 k-mesh): 3.1 min on 16 vCPUs (AMD EPYC).", "The learned potential PET-OMat, finite-difference Hessian to precondition DFT's relaxation (28 atoms): 11 s on 4 vCPUs (Intel Xeon).", "VASP, MS2 relaxation (28 atoms, 3×3×3 k-mesh, 3 steps): 4.0 min on 16 vCPUs (AMD EPYC).", "VASP, MS2 single point with band energies (28 atoms, 32 k-points, bands at 47 k-points): 6.5 min on 16 vCPUs (AMD EPYC).", "Together these used 4.1 vCPU-hours."]}}